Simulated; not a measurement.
{"formula": "CsBaLaCl6", "space_group": "P-31c", "property": "refractive index and optical absorption", "method": {"name": "r²SCAN+rVV10 by independent particles, moved to HSE06's gap, without excitons, local fields, phonons or spin–orbit coupling", "program": "dft", "known_error": "In our tests on 54 crystals with direct gaps over 1.2 eV, it missed the refractive index measured below the gap by 3% on average, while Abbe numbers were about a quarter too high, and absorption near the edge was often only half the measured."}, "notes": ["r²SCAN+rVV10 misplaces the f levels of La, so the transitions from or to them are unreliable.", "The onsets rest on HSE06's gap, which is too narrow in such halides, and leave out excitons, which lower a real edge and so take back part of that error. In our tests on five, that gap lay from 1.5 eV under the measured edge of absorption to 0.3 above it.", "Coordinates of k are in the reciprocal axes of the conventional cell.", "The remaining notes are on the crystal's structure and ground state.", "The gap of a halide in r²SCAN+rVV10 is typically 25 to 35% too narrow, by our tests."], "caution": "Some of these results are doubtful; see the notes after them.", "structure": {"cell": {"a": 7.902, "c": 13.041}, "sites": [["Cs", "2b", 0, 0, 0], ["Ba", "2c", "1/3", "2/3", 0.25], ["La", "2d", "2/3", "1/3", 0.25], ["Cl", "12i", 0.0251, 0.3887, 0.6311]], "relaxed_in": "r²SCAN+rVV10", "starting_structure": "a calculated one from the Alexandria database"}, "values": {"refractive_index_at_long_wavelengths": 1.59, "electronic_permittivity": 2.52, "refractive_index_at_589_nm": 1.61, "refractive_index_at_589_nm_by_polarisation": {"across c": 1.62, "along c": 1.59}, "birefringence_at_long_wavelengths": 0.027, "birefringence_at_589_nm": 0.029, "abbe_number": 47, "onset_of_direct_absorption_at_1_per_μm_eV": 6.82, "onset_above_band_gap_eV": 0.05, "onset_of_direct_absorption_at_10_per_μm_eV": 6.86, "direct_absorption_at_589_nm_per_μm": 0, "efficiency_of_an_ideal_solar_cell_0.5_μm_thick_by_direct_absorption_percent": 0.0}, "ground_state": {"method": "r²SCAN+rVV10", "program": "dft", "energy_above_hull_meV_per_atom": 125, "magnetic_order": "none"}, "notes_on_the_results": {"notes": ["Every transition is moved up by 1.43 eV, which makes the least direct gap 6.77 eV, as in HSE06. That is also its band gap, to within 0.02 eV.", "The transition across r²SCAN+rVV10's least direct gap, at a point near k = (0.55, −0.24, 0.35), is forbidden or nearly so: its Kane energy 2|p|²/m is under 0.01 eV. The first transition at that point whose mean Kane energy is 1 eV or more lies 0.95 eV higher. But absorption is strong just above that gap, so the transition across the least direct gap doesn't describe the edge.", "Up to 14 eV, the mean ε₂, smoothed by 0.1 eV, has peaks of 0.91 at 7.1 eV, 3.7 at 8.0 eV, 3.7 at 9.5 eV and 3.7 at 10.9 eV.", "Spin–orbit coupling, which is left out, narrows the band gap by 0.07 eV, and may move the onsets by as much."]}, "run_times": {"this_property": ["HSE06 single point with band energies (18 atoms, 12 k-points, bands at 5 k-points): 58 s on 16 vCPUs (Intel Xeon).", "r²SCAN+rVV10 single point with independent-particle optics (18 atoms, 24 k-points, 224 bands, k·p interpolation between the k-points): 2.4 min on 4 vCPUs (Intel Xeon).", "r²SCAN+rVV10 single point with independent-particle optics (18 atoms, 24 k-points, 1 k-point for the optics, 96 empty bands): 83 s on 4 vCPUs (Intel Xeon).", "Together these used 30 vCPU-minutes."]}}